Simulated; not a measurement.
{"property": "adsorption energy", "adsorbate": "AlMe3", "adsorbate_name": "trimethylaluminium", "adsorbate_formula": "C3H9Al", "surface": "TiN(111), with a full layer of O in the places of the next N, and H on one O in three", "series": ["Adsorption of the methylaluminium chlorides on TiN(111), with a full layer of O in the places of the next N, and H on one O in three, changing the number of Cl", "Adsorption of compounds of Al on TiN(111), with a full layer of O in the places of the next N, and H on one O in three, changing the ligands", "Adsorption of the compounds MMe3 on TiN(111), with a full layer of O in the places of the next N, and H on one O in three, changing the central atom M", "Adsorption of AlMe3 on the metals, nitrides and oxides that meet in selective deposition, changing the surface", "Adsorption of AlMe3 on TiN(111), changing how the surface is ended"], "definition": "The energy of the slab with one adsorbate, less those of the relaxed clean slab and the free adsorbate, so that a negative one means binding. It has no zero-point, thermal or spin–orbit term.", "method": "Plane-wave PAW DFT, with a dipole correction and Gaussian smearing of 0.2 eV, extrapolated to none. r²SCAN+rVV10 relaxed the slabs at a cutoff of 570 eV with a shifted 2×2 mesh, and their energies are single points with a shifted 3×3 mesh. rev-vdW-DF2 and vdW-DF2 each relaxed the lowest structure and its references again, with no search of its own (so a looser form may be lower in it) and with the slab scaled to its own lattice, at 510 eV (570 for vdW-DF2). The free adsorbate is in a box, at Γ with 0.01 eV of smearing, relaxed from a conformer that the learned potential OrbMol chose. The DFT code's cutoffs are the middle of a smooth edge, and its single points have its search for lower electronic states. The slab's runs have no spin.", "slab": "The slab was cut from the bulk crystal, with 7 atomic layers, of which 4 are Ti. The lowest 3 are held at the bulk's places. A held layer of O covers its back. Its cell has 48 Ti, 36 N, 24 O and 4 H, and one adsorbate on one side, which is 1.08 per nm².", "search": "The learned potential PET-MAD with D3 and another learned potential proposed poses from 240 starts and 48 further moves. DFT took a few steps in 10 trials, and went on to relax 3. The search was for the whole molecule, and didn't look for its reactions, whose products may lie much lower. Starts were put in contact, so a barrier may lie between the gas and a structure here.", "known_errors": "This sort of face wasn't checked against measurements. On others r²SCAN+rVV10 mostly bound small adsorbates too strongly, with mean errors of 23% for atoms, radicals and CO on bare metals, 31% for other molecules there and 41% on bare conducting compounds. Against the RPA on its own structures, on Cu, Ru, Mo and TiN, r²SCAN+rVV10 bound molecules more strongly by 0.42 eV on average (44%, in 38 cases), and atoms and radicals by 0.45 eV (12%, in 17). rev-vdW-DF2 did so by 21% and 13%. In 70 random cases, two searches that were at least as thorough as this one differed by over 0.05 eV in five (by up to 1.2 eV, or about 50%), and in a sixth only one of them found a minimum with the molecule whole. So a lower structure is missed in a few per cent or more. In 25 cases, 1.3 to 2 times the area moved the energy by 0.02 eV on average (1%), and 0.19 at most. On ten metallic faces two more held layers moved CO's and O's energies by 0.06 eV on average (2%), and by 0.13 at most.", "notes": ["The full, ordered layer is an idealised ending.", "The energies count from a single molecule, but its vapour can be largely dimers or larger clusters, from which it would bind less strongly."], "adsorption_energy_eV": {"r²SCAN+rVV10": -1.7, "rev-vdW-DF2": -1.46, "vdW-DF2": -1.22}, "agreement": "The 3 functionals agree on the sign. They span 0.48 eV, or 28% of r²SCAN+rVV10's value.", "the_same_from_half_of_Al2Me6_eV": {"r²SCAN+rVV10": -1.14, "rev-vdW-DF2": -1.02, "vdW-DF2": -1.0}, "log10_of_the_desorption_rate_per_s": {"about": "Only an estimate, which takes the binding energy for the barrier. Its prefactor of 1e16 per second is assumed, and could be off by two or three powers of ten. Each 0.1 eV of error in the energy is about another, and r²SCAN+rVV10 mostly binds too strongly, so the true rate is probably higher, and may lie outside the range. A reaction may come first.", "150 °C": {"r²SCAN+rVV10": -4, "range_over_the_functionals": [-4, 1]}, "300 °C": {"r²SCAN+rVV10": 1, "range_over_the_functionals": [1, 5]}}, "in_r²SCAN+rVV10": {"geometry": {"about": "A bond here is a distance within 0.4 Å of the sum of two covalent radii, or 0.3 Å with H.", "binding": "Its Al is bonded to 1 O of the surface.", "bonds_to_the_surface": {"adsorbate Al (which had bonds to 3 C) to surface O (which had bonds to 3 Ti)": {"ang": [1.91], "bond_index_ICOBI": [0.48]}}, "height_of_its_lowest_Al_over_the_outermost_O_ang": 2.02, "its_most_changed_bonds_free_and_adsorbed_ang": {"Al–C": [[1.953, 1.994], [1.953, 1.994], [1.953, 1.994]]}, "angles_free_and_adsorbed_deg": {"at its bonded Al": [[120.0, 120.0, 120.0], [108.7, 108.8, 108.8]]}, "largest_move_in_the_slab_but_for_H_ang": {"O": 0.14}, "shortest_distance_to_its_periodic_images_ang": 5.23}, "parts_of_the_energy_eV": {"straining_the_slab": 0.27, "straining_the_adsorbate": 0.73, "between_its_periodic_images_without_the_slab": 0.0, "joining_the_two_in_those_shapes": -2.7}, "rVV10's_term_within_the_whole_eV": -0.43, "bader_charges_e": {"net_on_the_adsorbate's_atoms": 0.1, "at_its_closest_bonds_before_and_after": {"adsorbate Al (which had bonds to 3 C)": [2.35, 2.43], "surface O (which had bonds to 3 Ti)": [-1.23, -1.45]}}, "dipole_of_the_free_adsorbate_debye": 0.0, "work_function_clean_and_covered_eV": [3.53, 4.53], "structure": {"about": "In Å, from the slab's nearest atom, with z along the outward normal.", "cell_ang": [[10.347, 0.0, 0.0], [-5.174, 8.961, 0.0], [0.0, 0.0, 31.0]], "adsorbate": ["Al -2.47 -1.45 1.01", "C -0.98 -0.32 1.70", "H -1.16 -0.29 2.78", "H -0.98 0.74 1.40", "H 0.04 -0.72 1.61", "C -2.24 -3.31 1.69", "H -2.13 -3.17 2.78", "H -1.33 -3.84 1.39", "H -3.10 -3.98 1.61", "C -4.20 -0.72 1.70", "H -4.14 -0.89 2.78", "H -4.36 0.36 1.61", "H -5.12 -1.25 1.40"], "nearest_atoms_of_the_slab": ["H 0.00 0.00 0.00", "H -2.46 -4.33 0.00", "H -4.98 -0.04 0.00", "O -2.47 -1.45 -0.91", "O -2.48 -4.44 -0.97", "O -5.07 0.05 -0.97", "O 0.12 0.04 -0.97", "O 0.11 -2.94 -1.05", "O -2.48 1.53 -1.05", "O -5.06 -2.95 -1.05", "O 0.11 3.03 -1.05", "O 0.11 -5.93 -1.05", "Ti -1.57 -2.90 -2.08", "O -7.65 -1.45 -1.05", "Ti -4.18 -1.51 -2.09", "Ti -1.67 0.06 -2.08", "Ti -4.16 1.61 -2.05", "Ti -4.28 -4.44 -2.06", "Ti 1.02 -1.51 -2.06"]}}, "as_the_other_functionals_relaxed_it": {"rev-vdW-DF2": {"lattice_longer_by_percent": 0.1, "bond_from_its_Al_to_O_ang": 1.94}, "vdW-DF2": {"lattice_longer_by_percent": 2.5, "bond_from_its_Al_to_O_ang": 2.01}}, "orbital_levels_from_the_vacuum_eV": {"about": "An empty level within 1.2 eV of the vacuum is left out.", "r²SCAN+rVV10": {"free_adsorbate": {"highest_filled": -6.51}}}, "runs_below": "They are those on the slab with its adsorbate, and any that ran out of memory. The references' had like inputs, and are left out with their warnings. The first steps were stopped after six on purpose, which the DFT code can call a failure.", "run_times": ["relaxations with a learned potential, and not DFT (125 atoms): 44 s on one shared H100.", "search for poses with the learned potential PET-MAD-S 1.6.0 and D3 (125 atoms): 1,846 s on 16 vCPUs (AMD EPYC).", "r²SCAN+rVV10 first steps from several poses in the DFT code, 3 runs (125 atoms): 526 to 1,164 s each on 8 vCPUs (AMD EPYC).", "r²SCAN+rVV10 relaxation, 2 runs (125 atoms): 316 to 446 s each on 8 vCPUs (AMD EPYC).", "run in the DFT code that needed more memory, 3 runs: 50 to 825 s each on 8 vCPUs (AMD EPYC).", "r²SCAN+rVV10 single point (125 atoms): 604 s on 16 vCPUs (AMD EPYC).", "rev-vdW-DF2 relaxation (125 atoms): 187 s on 8 vCPUs (AMD EPYC).", "rev-vdW-DF2 single point (125 atoms): 137 s on 8 vCPUs (AMD EPYC).", "vdW-DF2 relaxation (125 atoms): 546 s on 8 vCPUs (AMD EPYC).", "vdW-DF2 single point (125 atoms): 117 s on 16 vCPUs (AMD EPYC)."]}